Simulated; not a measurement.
{"formula": "NiCr3(OH)6Cl2", "space_group": "R-3m", "property": "Bader charges", "method": {"name": "r²SCAN+U (U = 2.4 eV on Ni and 1 eV on Cr), with Bader's analysis of the density", "program": "our DFT code", "known_error": "In our tests on over 100 crystals, our DFT code's and VASP's mean charges of an element differed by 0.01 e in the median, and by about 0.3 e at most, in perchlorates, where our DFT code's match a calculation with all the electrons."}, "notes": ["A Bader charge is not an oxidation state: in a salt it's usually smaller, and in an alloy it also counts how the atoms share the space.", "Our own script averages the atoms' charges, and gives any maximum of the density on a bond between two like atoms of a non-metal or metalloid to those atoms.", "The remaining notes are on the crystal's structure and ground state.", "In our tests on oxides, the gap in r²SCAN with a U missed measured ones by 0.5 eV on average, and was about as often too wide as too narrow.", "r²SCAN+U can choose the wrong magnetic order, or give one to a crystal that really has none."], "caution": "The crystal's structure or ground state is in some doubt; see the notes after the results.", "structure": {"cell": {"a": 7.132, "c": 13.799}, "sites": [["Ni", "3a", 0, 0, 0], ["Cr", "9d", 0.5, 0, 0.5], ["O", "18h", 0.1246, 0.8754, 0.1023], ["H", "18h", 0.1377, 0.8623, 0.5951], ["Cl", "6c", 0, 0, 0.3136]], "relaxed_in": "r²SCAN+U (U = 2.4 eV on Ni and 1 eV on Cr)", "starting_structure": "a calculated one from the Open Quantum Materials Database"}, "values": {"mean_charges_e": {"Ni": 1.33, "Cr": 1.48, "O": -1.3, "H": 0.6, "Cl": -0.78}, "mean_basin_volumes_Å3": {"Ni": 9.3, "Cr": 11.6, "O": 14.4, "H": 2.1, "Cl": 29.7}}, "ground_state": {"method": "r²SCAN+U", "program": "our DFT code", "energy_above_hull_meV_per_atom": 59, "magnetic_order": "ferrimagnetic"}, "notes_on_the_results": {"notes": ["The remaining notes are on the crystal's structure and ground state.", "The lowest calculated mixture of competing phases rests on the fitted energy of Ni, with which that metal's compounds are usually off by 0.1 eV for each of its atoms, and seldom by over 0.3. Alloys and other metal-rich compounds of Ni are left out in r²SCAN+U, and one of them might lower the mixture."]}, "run_times": {"this_property": ["Our DFT code, r²SCAN+U single point with Bader charges (18 atoms, 243 k-points, spin-polarised): 26 s on 16 vCPUs (Intel Xeon)."]}}